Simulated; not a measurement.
{"material": "amorphous Sc₀.₆Ga₀.₄O₁.₅ on 4H-SiC", "family": "amorphous insulators on GaN and silicon carbide", "design": {"channel": "4H-SiC", "host": "Sc", "guest": "Ga", "share": 0.4, "nitrogen": 0}, "what": "one periodic stack of amorphous Sc₀.₆Ga₀.₄O₁.₅ and 4H-SiC(0001), with two interfaces", "formula": "Ga17Sc25C120H24O75Si120", "method": "Quenched from the melt with the learned potential PET-MAD, and partly relaxed in r²SCAN with the channel's inner planes held. The barriers use this stack's line-up, HSE06 edges for the channel, and dielectric-dependent PBE0 edges for the vibrating glass. The channel is two mirrored halves, whose backs are capped with hydrogen and face each other across a gap.", "check_against_measurements": {"summary": "Barriers for holes were compared with 18 photoemission values from three groups, mostly of simple oxides on GaN. A change of insulator within one group's values was 0.63 eV off, against 1.03 eV for predicting no change, but among the metal oxides alone it was hardly better than predicting no change. Barriers for electrons failed the same check (1.6 eV off, no better than no change), and oxynitrides, the interface's own dipole and the other properties are unchecked.", "properties": {"barrier for holes": {"bar": "missed, with an error in a change of 0.63 eV, where 0.5 was allowed and predicting no change gives 1.03", "least_change_taken_as_resolved": "0.65 eV"}}, "failed": {"barrier for electrons": "an error in a change of 1.63 eV, against a bar of 0.50 and 1.60 for predicting no change"}}, "known_limit": "Against 12 measured cases on GaN and SiC, ten of this method's conduction edges were within about 0.8 eV, as often high as low. MgO's was about 3 eV too low, and that of an oxide of Al and Ti 1.5 eV too high. So a change in the barrier for electrons between insulators was no better than predicting none.", "caveats": ["By our own rule, a cell is partly crystallised if its cations' strongest Bragg peak is over half a perfect crystal's. Glassy ones have 0.15 to 0.4 of it, and some lie between.", "The hybrid's gaps of these glasses can miss those of real films by about 2 eV either way. Silica's is 9.9 eV against a measured 8.9 (Afanas'ev and Stesmans, 2000), and MgO's barriers on GaN are 2.3 eV for holes and 0.1 for electrons, against a measured 1.2 and 2.8 (Supardan and colleagues, 2019)."], "quench_ps": 14.4, "partly_crystallised": false, "strongest_bragg_peak_of_the_cations": 0.396, "barriers_ev": {"electrons": 0.167, "holes": 2.127}, "r2scan_gap_at_one_k_point_ev": 2.622, "largest_force_left_ev_angstrom": 0.059, "structure_from_learned_potential": {"lattice_angstrom": [[9.228, 5.328, 0.0], [-9.228, 5.328, 0.0], [0.0, 0.0, 45.275]], "sites_fractional": [["Si", 0.9989, 0.5038, 0.6049], ["Si", 0.1681, 0.8344, 0.6048], ["Si", 0.9993, 0.0007, 0.6057], ["Si", 0.1636, 0.3328, 0.6055], ["Si", 0.3322, 0.6657, 0.6054], ["Si", 0.3292, 0.1678, 0.6062], ["Si", 0.4994, 0.5007, 0.6062], ["Si", 0.664, 0.8322, 0.606], ["Si", 0.4986, 0.0017, 0.6054], ["Si", 0.6665, 0.3327, 0.6058], ["Si", 0.8277, 0.6651, 0.6056], ["Si", 0.8311, 0.1653, 0.6048], ["C", 0.1676, 0.6675, 0.5911], ["C", 0.3327, 0.0035, 0.5916], ["C", 0.1637, 0.1669, 0.5917], ["C", 0.3319, 0.4984, 0.5921], ["C", 0.4989, 0.8332, 0.5917], ["C", 0.4983, 0.3338, 0.5922], ["C", 0.6631, 0.6663, 0.5918], ["C", 0.8312, 0.998, 0.5919], ["C", 0.6663, 0.1669, 0.5913], ["C", 0.8311, 0.5012, 0.5914], ["C", 0.9972, 0.8326, 0.5919], ["C", 0.9985, 0.3342, 0.5915], ["Si", 0.1671, 0.6668, 0.5497], ["Si", 0.3334, 0.001, 0.5499], ["Si", 0.1661, 0.1666, 0.5498], ["Si", 0.3331, 0.4996, 0.55], ["Si", 0.4998, 0.8332, 0.5499], ["Si", 0.4996, 0.3334, 0.5502], ["Si", 0.6658, 0.6665, 0.5499], ["Si", 0.8328, 0.9993, 0.5499], ["Si", 0.6666, 0.1668, 0.5498], ["Si", 0.8328, 0.5003, 0.5498], ["Si", 0.9993, 0.8332, 0.55], ["Si", 0.9998, 0.3335, 0.5498], ["C", 0.1667, 0.5, 0.5359], ["C", 0.3333, 0.8333, 0.5359], ["C", 0.1667, 1.0, 0.5359], ["C", 0.3333, 0.3333, 0.5359], ["C", 0.5, 0.6667, 0.5359], ["C", 0.5, 0.1667, 0.5359], ["C", 0.6667, 0.5, 0.5359], ["C", 0.8333, 0.8333, 0.5359], ["C", 0.6667, 1.0, 0.5359], ["C", 0.8333, 0.3333, 0.5359], ["C", 0.0, 0.6667, 0.5359], ["C", 0.0, 0.1667, 0.5359], ["Si", 0.1667, 0.5, 0.4941], ["Si", 0.3333, 0.8333, 0.4941], ["Si", 0.1667, 1.0, 0.4941], ["Si", 0.3333, 0.3333, 0.4941], ["Si", 0.5, 0.6667, 0.4941], ["Si", 0.5, 0.1667, 0.4941], ["Si", 0.6667, 0.5, 0.4941], ["Si", 0.8333, 0.8333, 0.4941], ["Si", 0.6667, 1.0, 0.4941], ["Si", 0.8333, 0.3333, 0.4941], ["Si", 0.0, 0.6667, 0.4941], ["Si", 0.0, 0.1667, 0.4941], ["C", 0.1667, 0.6667, 0.4801], ["C", 0.3333, 0.0, 0.4801], ["C", 0.1667, 0.1667, 0.4801], ["C", 0.3333, 0.5, 0.4801], ["C", 0.5, 0.8333, 0.4801], ["C", 0.5, 0.3333, 0.4801], ["C", 0.6667, 0.6667, 0.4801], ["C", 0.8333, 0.0, 0.4801], ["C", 0.6667, 0.1667, 0.4801], ["C", 0.8333, 0.5, 0.4801], ["C", 0.0, 0.8333, 0.4801], ["C", 0.0, 0.3333, 0.4801], ["Si", 0.1667, 0.6667, 0.4384], ["Si", 0.3333, 0.0, 0.4384], ["Si", 0.1667, 0.1667, 0.4384], ["Si", 0.3333, 0.5, 0.4384], ["Si", 0.5, 0.8333, 0.4384], ["Si", 0.5, 0.3333, 0.4384], ["Si", 0.6667, 0.6667, 0.4384], ["Si", 0.8333, 0.0, 0.4384], ["Si", 0.6667, 0.1667, 0.4384], ["Si", 0.8333, 0.5, 0.4384], ["Si", 0.0, 0.8333, 0.4384], ["Si", 0.0, 0.3333, 0.4384], ["C", 1.0, 0.5, 0.4247], ["C", 0.1667, 0.8333, 0.4247], ["C", 0.0, 0.0, 0.4247], ["C", 0.1667, 0.3333, 0.4247], ["C", 0.3333, 0.6667, 0.4247], ["C", 0.3333, 0.1667, 0.4247], ["C", 0.5, 0.5, 0.4247], ["C", 0.6667, 0.8333, 0.4247], ["C", 0.5, 1.0, 0.4247], ["C", 0.6667, 0.3333, 0.4247], ["C", 0.8333, 0.6667, 0.4247], ["C", 0.8333, 0.1667, 0.4247], ["Si", 1.0, 0.5, 0.3828], ["Si", 0.1667, 0.8333, 0.3828], ["Si", 0.0, 0.0, 0.3828], ["Si", 0.1667, 0.3333, 0.3828], ["Si", 0.3333, 0.6667, 0.3828], ["Si", 0.3333, 0.1667, 0.3828], ["Si", 0.5, 0.5, 0.3828], ["Si", 0.6667, 0.8333, 0.3828], ["Si", 0.5, 1.0, 0.3828], ["Si", 0.6667, 0.3333, 0.3828], ["Si", 0.8333, 0.6667, 0.3828], ["Si", 0.8333, 0.1667, 0.3828], ["C", 0.1667, 0.6667, 0.3689], ["C", 0.3333, 0.0, 0.3689], ["C", 0.1667, 0.1667, 0.3689], ["C", 0.3333, 0.5, 0.3689], ["C", 0.5, 0.8333, 0.3689], ["C", 0.5, 0.3333, 0.3689], ["C", 0.6667, 0.6667, 0.3689], ["C", 0.8333, 0.0, 0.3689], ["C", 0.6667, 0.1667, 0.3689], ["C", 0.8333, 0.5, 0.3689], ["C", 0.0, 0.8333, 0.3689], ["C", 0.0, 0.3333, 0.3689], ["H", 0.1667, 0.6667, 0.3453], ["H", 0.3333, 0.0, 0.3453], ["H", 0.1667, 0.1667, 0.3453], ["H", 0.3333, 0.5, 0.3453], ["H", 0.5, 0.8333, 0.3453], ["H", 0.5, 0.3333, 0.3453], ["H", 0.6667, 0.6667, 0.3453], ["H", 0.8333, 0.0, 0.3453], ["H", 0.6667, 0.1667, 0.3453], ["H", 0.8333, 0.5, 0.3453], ["H", 0.0, 0.8333, 0.3453], ["H", 0.0, 0.3333, 0.3453], ["Si", 0.0047, 0.5085, 0.9999], ["Si", 0.1692, 0.8393, 0.0009], ["Si", 0.0012, 0.0046, 0.0001], ["Si", 0.1701, 0.3403, 0.9988], ["Si", 0.3381, 0.6731, 0.0003], ["Si", 0.3333, 0.1735, 0.9991], ["Si", 0.5041, 0.5039, 0.9996], ["Si", 0.6711, 0.8401, 0.0018], ["Si", 0.5027, 0.0052, 0.0006], ["Si", 0.6699, 0.3376, 0.9993], ["Si", 0.8372, 0.6697, 0.9999], ["Si", 0.8392, 0.1727, 0.9997], ["C", 0.1715, 0.6729, 0.0142], ["C", 0.3362, 0.0066, 0.0132], ["C", 0.1681, 0.1729, 0.0137], ["C", 0.3374, 0.5049, 0.0133], ["C", 0.5025, 0.8383, 0.0145], ["C", 0.502, 0.337, 0.0133], ["C", 0.6697, 0.6704, 0.0134], ["C", 0.8362, 0.0058, 0.0145], ["C", 0.6704, 0.1705, 0.0133], ["C", 0.8363, 0.5033, 0.014], ["C", 0.0018, 0.8368, 0.0141], ["C", 0.0038, 0.3399, 0.0129], ["Si", 0.1674, 0.6676, 0.0558], ["Si", 0.3338, 0.0014, 0.0555], ["Si", 0.167, 0.1681, 0.0553], ["Si", 0.3339, 0.5004, 0.0553], ["Si", 0.5001, 0.8341, 0.056], ["Si", 0.5001, 0.3339, 0.0553], ["Si", 0.6672, 0.6669, 0.0555], ["Si", 0.834, 0.0012, 0.0559], ["Si", 0.6675, 0.1674, 0.0553], ["Si", 0.8339, 0.5004, 0.0555], ["Si", 0.0001, 0.8337, 0.0557], ["Si", 0.0006, 0.3342, 0.0552], ["C", 0.1667, 0.5, 0.0694], ["C", 0.3333, 0.8333, 0.0694], ["C", 0.1667, 1.0, 0.0694], ["C", 0.3333, 0.3333, 0.0694], ["C", 0.5, 0.6667, 0.0694], ["C", 0.5, 0.1667, 0.0694], ["C", 0.6667, 0.5, 0.0694], ["C", 0.8333, 0.8333, 0.0694], ["C", 0.6667, 1.0, 0.0694], ["C", 0.8333, 0.3333, 0.0694], ["C", 0.0, 0.6667, 0.0694], ["C", 0.0, 0.1667, 0.0694], ["Si", 0.1667, 0.5, 0.1112], ["Si", 0.3333, 0.8333, 0.1112], ["Si", 0.1667, 1.0, 0.1112], ["Si", 0.3333, 0.3333, 0.1112], ["Si", 0.5, 0.6667, 0.1112], ["Si", 0.5, 0.1667, 0.1112], ["Si", 0.6667, 0.5, 0.1112], ["Si", 0.8333, 0.8333, 0.1112], ["Si", 0.6667, 1.0, 0.1112], ["Si", 0.8333, 0.3333, 0.1112], ["Si", 0.0, 0.6667, 0.1112], ["Si", 0.0, 0.1667, 0.1112], ["C", 0.1667, 0.6667, 0.1252], ["C", 0.3333, 0.0, 0.1252], ["C", 0.1667, 0.1667, 0.1252], ["C", 0.3333, 0.5, 0.1252], ["C", 0.5, 0.8333, 0.1252], ["C", 0.5, 0.3333, 0.1252], ["C", 0.6667, 0.6667, 0.1252], ["C", 0.8333, 0.0, 0.1252], ["C", 0.6667, 0.1667, 0.1252], ["C", 0.8333, 0.5, 0.1252], ["C", 0.0, 0.8333, 0.1252], ["C", 0.0, 0.3333, 0.1252], ["Si", 0.1667, 0.6667, 0.1668], ["Si", 0.3333, 0.0, 0.1668], ["Si", 0.1667, 0.1667, 0.1668], ["Si", 0.3333, 0.5, 0.1668], ["Si", 0.5, 0.8333, 0.1668], ["Si", 0.5, 0.3333, 0.1668], ["Si", 0.6667, 0.6667, 0.1668], ["Si", 0.8333, 0.0, 0.1668], ["Si", 0.6667, 0.1667, 0.1668], ["Si", 0.8333, 0.5, 0.1668], ["Si", 0.0, 0.8333, 0.1668], ["Si", 0.0, 0.3333, 0.1668], ["C", 1.0, 0.5, 0.1806], ["C", 0.1667, 0.8333, 0.1806], ["C", 0.0, 0.0, 0.1806], ["C", 0.1667, 0.3333, 0.1806], ["C", 0.3333, 0.6667, 0.1806], ["C", 0.3333, 0.1667, 0.1806], ["C", 0.5, 0.5, 0.1806], ["C", 0.6667, 0.8333, 0.1806], ["C", 0.5, 1.0, 0.1806], ["C", 0.6667, 0.3333, 0.1806], ["C", 0.8333, 0.6667, 0.1806], ["C", 0.8333, 0.1667, 0.1806], ["Si", 1.0, 0.5, 0.2225], ["Si", 0.1667, 0.8333, 0.2225], ["Si", 0.0, 0.0, 0.2225], ["Si", 0.1667, 0.3333, 0.2225], ["Si", 0.3333, 0.6667, 0.2225], ["Si", 0.3333, 0.1667, 0.2225], ["Si", 0.5, 0.5, 0.2225], ["Si", 0.6667, 0.8333, 0.2225], ["Si", 0.5, 1.0, 0.2225], ["Si", 0.6667, 0.3333, 0.2225], ["Si", 0.8333, 0.6667, 0.2225], ["Si", 0.8333, 0.1667, 0.2225], ["C", 0.1667, 0.6667, 0.2364], ["C", 0.3333, 0.0, 0.2364], ["C", 0.1667, 0.1667, 0.2364], ["C", 0.3333, 0.5, 0.2364], ["C", 0.5, 0.8333, 0.2364], ["C", 0.5, 0.3333, 0.2364], ["C", 0.6667, 0.6667, 0.2364], ["C", 0.8333, 0.0, 0.2364], ["C", 0.6667, 0.1667, 0.2364], ["C", 0.8333, 0.5, 0.2364], ["C", 0.0, 0.8333, 0.2364], ["C", 0.0, 0.3333, 0.2364], ["H", 0.1667, 0.6667, 0.26], ["H", 0.3333, 0.0, 0.26], ["H", 0.1667, 0.1667, 0.26], ["H", 0.3333, 0.5, 0.26], ["H", 0.5, 0.8333, 0.26], ["H", 0.5, 0.3333, 0.26], ["H", 0.6667, 0.6667, 0.26], ["H", 0.8333, 0.0, 0.26], ["H", 0.6667, 0.1667, 0.26], ["H", 0.8333, 0.5, 0.26], ["H", 0.0, 0.8333, 0.26], ["H", 0.0, 0.3333, 0.26], ["Ga", 0.0069, 0.6836, 0.9407], ["Sc", 0.0071, 0.8087, 0.6643], ["O", 0.6688, 0.8469, 0.9654], ["Sc", 0.9653, 0.3439, 0.6648], ["O", 0.6457, 0.4944, 0.6963], ["O", 0.6694, 0.3433, 0.9638], ["O", 0.5268, 0.044, 0.7414], ["O", 0.0099, 0.3706, 0.9083], ["Sc", 0.3192, 0.4949, 0.6708], ["Sc", 0.9944, 0.3108, 0.7274], ["O", 0.4748, 0.1632, 0.6974], ["O", 0.318, 0.2072, 0.7709], ["O", 0.317, 0.8229, 0.6927], ["O", 0.8391, 0.8262, 0.6901], ["O", 0.8627, 0.7331, 0.8074], ["O", 0.6585, 0.9924, 0.6911], ["Ga", 0.4782, 0.5864, 0.8789], ["O", 0.8391, 0.1611, 0.6411], ["O", 0.1455, 0.4814, 0.6938], ["O", 0.8012, 0.05, 0.9119], ["Ga", 0.9138, 0.9174, 0.8241], ["O", 0.7735, 0.497, 0.861], ["O", 0.3449, 0.8986, 0.8544], ["Sc", 0.6807, 0.4827, 0.935], ["Sc", 0.9348, 0.4729, 0.8784], ["O", 0.0067, 0.689, 0.7005], ["O", 0.4736, 0.7387, 0.8616], ["O", 0.0284, 0.8298, 0.8543], ["O", 0.4252, 0.1837, 0.8355], ["O", 0.5212, 0.8694, 0.9184], ["Sc", 0.8477, 0.735, 0.8806], ["O", 0.2101, 0.8992, 0.7404], ["Sc", 0.0044, 0.8621, 0.7283], ["O", 0.3207, 0.1821, 0.6427], ["Sc", 0.823, 0.5123, 0.7226], ["Ga", 0.1665, 0.1667, 0.6713], ["O", 0.51, 0.3615, 0.9077], ["O", 0.8209, 0.1755, 0.7555], ["O", 0.1265, 0.3391, 0.7631], ["O", 0.0181, 0.5106, 0.7401], ["O", 0.9854, 0.0261, 0.7496], ["Ga", 0.8015, 0.998, 0.7615], ["O", 0.8724, 0.5503, 0.9127], ["O", 0.0092, 0.8279, 0.9126], ["O", 0.5055, 0.5433, 0.754], ["O", 0.1766, 0.3587, 0.9624], ["Sc", 0.481, 0.8437, 0.6665], ["O", 0.5077, 0.0024, 0.9638], ["Ga", 0.6726, 0.6593, 0.673], ["O", 0.8437, 0.6842, 0.7471], ["Sc", 0.1456, 0.5329, 0.7773], ["O", 0.1405, 0.1822, 0.9167], ["O", 0.1605, 0.3323, 0.6427], ["O", 0.8174, 0.67, 0.6422], ["O", 0.169, 0.8448, 0.9643], ["Sc", 0.7128, 0.7005, 0.7756], ["O", 0.9999, 0.0047, 0.9648], ["O", 0.8171, 0.3104, 0.7017], ["Sc", 0.0339, 0.7123, 0.8175], ["Sc", 0.1799, 0.8385, 0.8827], ["Sc", 0.5549, 0.3596, 0.8632], ["O", 0.0218, 0.5308, 0.9638], ["O", 0.519, 0.0418, 0.7981], ["Sc", 0.6504, 0.1921, 0.7696], ["O", 0.6607, 0.3292, 0.6414], ["O", 0.3416, 0.6584, 0.6417], ["O", 0.6642, 0.8297, 0.6431], ["O", 0.8406, 0.1673, 0.963], ["O", 0.3057, 0.7034, 0.8018], ["O", 0.3523, 0.5248, 0.9131], ["O", 0.003, 0.1818, 0.6907], ["O", 0.7779, 0.9152, 0.7976], ["O", 0.4961, 0.9964, 0.6408], ["Ga", 0.3082, 0.9839, 0.705], ["O", 0.3208, 0.1791, 0.963], ["Ga", 0.128, 0.1736, 0.7725], ["Sc", 0.3374, 0.3338, 0.9324], ["O", 0.3136, 0.6889, 0.744], ["Ga", 0.9767, 0.196, 0.9251], ["Ga", 0.3137, 0.7195, 0.8418], ["O", 0.1463, 0.9983, 0.6917], ["Sc", 0.5105, 0.3233, 0.6669], ["O", 0.9953, 0.5035, 0.6405], ["Ga", 0.2766, 0.095, 0.8075], ["Sc", 0.1446, 0.0113, 0.9358], ["Sc", 0.3532, 0.8841, 0.7708], ["Ga", 0.1648, 0.6549, 0.7119], ["O", 0.0947, 0.0895, 0.8113], ["O", 0.1877, 0.7062, 0.9185], ["O", 0.6571, 0.8251, 0.7476], ["Sc", 0.8304, 0.9995, 0.6711], ["O", 0.4721, 0.4699, 0.8506], ["O", 0.657, 0.103, 0.8603], ["O", 0.5109, 0.5085, 0.9622], ["O", 0.2118, 0.9023, 0.7996], ["O", 0.3058, 0.9926, 0.9133], ["Sc", 0.524, 0.6896, 0.9376], ["Ga", 0.3569, 0.8786, 0.9351], ["Sc", 0.6645, 0.9378, 0.8769], ["O", 0.3297, 0.3261, 0.6933], ["O", 0.8132, 0.8875, 0.86], ["Ga", 0.6349, 0.137, 0.7062], ["O", 0.8389, 0.6601, 0.9636], ["O", 0.1658, 0.8337, 0.6402], ["Sc", 0.4657, 0.3588, 0.7363], ["O", 0.5042, 0.5048, 0.6438], ["O", 0.3468, 0.6787, 0.9637], ["O", 0.6473, 0.3607, 0.75], ["O", 0.4976, 0.6652, 0.6923], ["O", 0.1205, 0.6309, 0.8589], ["Ga", 0.4819, 0.6844, 0.7332], ["Sc", 0.1709, 0.5193, 0.9344], ["Ga", 0.5, 0.0568, 0.8381], ["O", 0.0052, 0.0059, 0.6428], ["O", 0.6489, 0.6724, 0.9046], ["O", 0.9993, 0.5268, 0.8022], ["Ga", 0.677, 0.008, 0.9441]]}, "structure_after_r2scan": {"lattice_angstrom": [[9.228, 5.328, 0.0], [-9.228, 5.328, 0.0], [0.0, 0.0, 45.275]], "sites_fractional": [["Si", 0.9982, 0.5003, 0.6048], ["Si", 0.1675, 0.8314, 0.6047], ["Si", 0.9996, 0.998, 0.6056], ["Si", 0.1632, 0.3301, 0.6052], ["Si", 0.3319, 0.6627, 0.6053], ["Si", 0.3288, 0.1648, 0.6059], ["Si", 0.4996, 0.4977, 0.6061], ["Si", 0.664, 0.83, 0.6058], ["Si", 0.4979, 0.9985, 0.6055], ["Si", 0.6658, 0.3297, 0.6055], ["Si", 0.8275, 0.6623, 0.6054], ["Si", 0.8309, 0.1624, 0.6048], ["C", 0.1671, 0.6647, 0.5912], ["C", 0.3323, 0.0007, 0.5916], ["C", 0.1636, 0.1645, 0.5916], ["C", 0.332, 0.4958, 0.592], ["C", 0.4985, 0.8308, 0.5917], ["C", 0.4979, 0.3311, 0.5921], ["C", 0.6631, 0.6641, 0.5918], ["C", 0.8318, 0.9959, 0.5919], ["C", 0.6658, 0.1641, 0.5914], ["C", 0.8307, 0.4986, 0.5914], ["C", 0.9972, 0.8302, 0.5919], ["C", 0.9981, 0.3315, 0.5915], ["Si", 0.167, 0.6664, 0.5497], ["Si", 0.3334, 0.0005, 0.5499], ["Si", 0.166, 0.1662, 0.5498], ["Si", 0.3332, 0.4991, 0.55], ["Si", 0.4998, 0.8329, 0.55], ["Si", 0.4995, 0.3329, 0.5501], ["Si", 0.6657, 0.666, 0.5499], ["Si", 0.8329, 0.9989, 0.5499], ["Si", 0.6665, 0.1662, 0.5498], ["Si", 0.8328, 0.4998, 0.5498], ["Si", 0.9992, 0.8327, 0.55], ["Si", 0.9997, 0.333, 0.5498], ["C", 0.1667, 0.5, 0.5359], ["C", 0.3333, 0.8333, 0.5359], ["C", 0.1667, 1.0, 0.5359], ["C", 0.3333, 0.3333, 0.5359], ["C", 0.5, 0.6667, 0.5359], ["C", 0.5, 0.1667, 0.5359], ["C", 0.6667, 0.5, 0.5359], ["C", 0.8333, 0.8333, 0.5359], ["C", 0.6667, 1.0, 0.5359], ["C", 0.8333, 0.3333, 0.5359], ["C", 0.0, 0.6667, 0.5359], ["C", 0.0, 0.1667, 0.5359], ["Si", 0.1667, 0.5, 0.4941], ["Si", 0.3333, 0.8333, 0.4941], ["Si", 0.1667, 1.0, 0.4941], ["Si", 0.3333, 0.3333, 0.4941], ["Si", 0.5, 0.6667, 0.4941], ["Si", 0.5, 0.1667, 0.4941], ["Si", 0.6667, 0.5, 0.4941], ["Si", 0.8333, 0.8333, 0.4941], ["Si", 0.6667, 1.0, 0.4941], ["Si", 0.8333, 0.3333, 0.4941], ["Si", 0.0, 0.6667, 0.4941], ["Si", 0.0, 0.1667, 0.4941], ["C", 0.1667, 0.6667, 0.4801], ["C", 0.3333, 0.0, 0.4801], ["C", 0.1667, 0.1667, 0.4801], ["C", 0.3333, 0.5, 0.4801], ["C", 0.5, 0.8333, 0.4801], ["C", 0.5, 0.3333, 0.4801], ["C", 0.6667, 0.6667, 0.4801], ["C", 0.8333, 0.0, 0.4801], ["C", 0.6667, 0.1667, 0.4801], ["C", 0.8333, 0.5, 0.4801], ["C", 0.0, 0.8333, 0.4801], ["C", 0.0, 0.3333, 0.4801], ["Si", 0.1667, 0.6667, 0.4384], ["Si", 0.3333, 0.0, 0.4384], ["Si", 0.1667, 0.1667, 0.4384], ["Si", 0.3333, 0.5, 0.4384], ["Si", 0.5, 0.8333, 0.4384], ["Si", 0.5, 0.3333, 0.4384], ["Si", 0.6667, 0.6667, 0.4384], ["Si", 0.8333, 0.0, 0.4384], ["Si", 0.6667, 0.1667, 0.4384], ["Si", 0.8333, 0.5, 0.4384], ["Si", 0.0, 0.8333, 0.4384], ["Si", 0.0, 0.3333, 0.4384], ["C", 1.0, 0.5, 0.4247], ["C", 0.1667, 0.8333, 0.4247], ["C", 0.0, 0.0, 0.4247], ["C", 0.1667, 0.3333, 0.4247], ["C", 0.3333, 0.6667, 0.4247], ["C", 0.3333, 0.1667, 0.4247], ["C", 0.5, 0.5, 0.4247], ["C", 0.6667, 0.8333, 0.4247], ["C", 0.5, 1.0, 0.4247], ["C", 0.6667, 0.3333, 0.4247], ["C", 0.8333, 0.6667, 0.4247], ["C", 0.8333, 0.1667, 0.4247], ["Si", 1.0, 0.5, 0.3828], ["Si", 0.1667, 0.8333, 0.3828], ["Si", 0.0, 0.0, 0.3828], ["Si", 0.1667, 0.3333, 0.3828], ["Si", 0.3333, 0.6667, 0.3828], ["Si", 0.3333, 0.1667, 0.3828], ["Si", 0.5, 0.5, 0.3828], ["Si", 0.6667, 0.8333, 0.3828], ["Si", 0.5, 1.0, 0.3828], ["Si", 0.6667, 0.3333, 0.3828], ["Si", 0.8333, 0.6667, 0.3828], ["Si", 0.8333, 0.1667, 0.3828], ["C", 0.1667, 0.6667, 0.3689], ["C", 0.3333, 0.0, 0.3689], ["C", 0.1667, 0.1667, 0.3689], ["C", 0.3333, 0.5, 0.3689], ["C", 0.5, 0.8333, 0.3689], ["C", 0.5, 0.3333, 0.3689], ["C", 0.6667, 0.6667, 0.3689], ["C", 0.8333, 0.0, 0.3689], ["C", 0.6667, 0.1667, 0.3689], ["C", 0.8333, 0.5, 0.3689], ["C", 0.0, 0.8333, 0.3689], ["C", 0.0, 0.3333, 0.3689], ["H", 0.1667, 0.6667, 0.3453], ["H", 0.3333, 0.0, 0.3453], ["H", 0.1667, 0.1667, 0.3453], ["H", 0.3333, 0.5, 0.3453], ["H", 0.5, 0.8333, 0.3453], ["H", 0.5, 0.3333, 0.3453], ["H", 0.6667, 0.6667, 0.3453], ["H", 0.8333, 0.0, 0.3453], ["H", 0.6667, 0.1667, 0.3453], ["H", 0.8333, 0.5, 0.3453], ["H", 0.0, 0.8333, 0.3453], ["H", 0.0, 0.3333, 0.3453], ["Si", 0.0024, 0.5053, 0.9999], ["Si", 0.1677, 0.8363, 0.0009], ["Si", 0.9996, 0.0019, 0.9999], ["Si", 0.1686, 0.3374, 0.9991], ["Si", 0.3364, 0.6705, 0.0003], ["Si", 0.332, 0.1703, 0.9992], ["Si", 0.5027, 0.5014, 0.9997], ["Si", 0.6697, 0.8373, 0.0016], ["Si", 0.5014, 0.0025, 0.0004], ["Si", 0.6685, 0.335, 0.9993], ["Si", 0.8357, 0.6674, 0.9998], ["Si", 0.8372, 0.1694, 0.9995], ["C", 0.1698, 0.6702, 0.014], ["C", 0.335, 0.0039, 0.0131], ["C", 0.1667, 0.1702, 0.0136], ["C", 0.3363, 0.5027, 0.0132], ["C", 0.5014, 0.836, 0.0144], ["C", 0.5008, 0.3346, 0.0133], ["C", 0.6687, 0.6684, 0.0133], ["C", 0.835, 0.0032, 0.0143], ["C", 0.6691, 0.1684, 0.0131], ["C", 0.8348, 0.5012, 0.0139], ["C", 0.0005, 0.8347, 0.0139], ["C", 0.002, 0.3371, 0.0128], ["Si", 0.1671, 0.6672, 0.0557], ["Si", 0.3336, 0.0008, 0.0554], ["Si", 0.1666, 0.1675, 0.0553], ["Si", 0.3338, 0.5001, 0.0553], ["Si", 0.4999, 0.8337, 0.0559], ["Si", 0.4998, 0.3335, 0.0552], ["Si", 0.667, 0.6666, 0.0555], ["Si", 0.8337, 0.0008, 0.0558], ["Si", 0.6672, 0.1669, 0.0553], ["Si", 0.8336, 0.5001, 0.0555], ["Si", 0.9998, 0.8332, 0.0555], ["Si", 0.0001, 0.3337, 0.0552], ["C", 0.1667, 0.5, 0.0694], ["C", 0.3333, 0.8333, 0.0694], ["C", 0.1667, 1.0, 0.0694], ["C", 0.3333, 0.3333, 0.0694], ["C", 0.5, 0.6667, 0.0694], ["C", 0.5, 0.1667, 0.0694], ["C", 0.6667, 0.5, 0.0694], ["C", 0.8333, 0.8333, 0.0694], ["C", 0.6667, 1.0, 0.0694], ["C", 0.8333, 0.3333, 0.0694], ["C", 0.0, 0.6667, 0.0694], ["C", 0.0, 0.1667, 0.0694], ["Si", 0.1667, 0.5, 0.1112], ["Si", 0.3333, 0.8333, 0.1112], ["Si", 0.1667, 1.0, 0.1112], ["Si", 0.3333, 0.3333, 0.1112], ["Si", 0.5, 0.6667, 0.1112], ["Si", 0.5, 0.1667, 0.1112], ["Si", 0.6667, 0.5, 0.1112], ["Si", 0.8333, 0.8333, 0.1112], ["Si", 0.6667, 1.0, 0.1112], ["Si", 0.8333, 0.3333, 0.1112], ["Si", 0.0, 0.6667, 0.1112], ["Si", 0.0, 0.1667, 0.1112], ["C", 0.1667, 0.6667, 0.1252], ["C", 0.3333, 0.0, 0.1252], ["C", 0.1667, 0.1667, 0.1252], ["C", 0.3333, 0.5, 0.1252], ["C", 0.5, 0.8333, 0.1252], ["C", 0.5, 0.3333, 0.1252], ["C", 0.6667, 0.6667, 0.1252], ["C", 0.8333, 0.0, 0.1252], ["C", 0.6667, 0.1667, 0.1252], ["C", 0.8333, 0.5, 0.1252], ["C", 0.0, 0.8333, 0.1252], ["C", 0.0, 0.3333, 0.1252], ["Si", 0.1667, 0.6667, 0.1668], ["Si", 0.3333, 0.0, 0.1668], ["Si", 0.1667, 0.1667, 0.1668], ["Si", 0.3333, 0.5, 0.1668], ["Si", 0.5, 0.8333, 0.1668], ["Si", 0.5, 0.3333, 0.1668], ["Si", 0.6667, 0.6667, 0.1668], ["Si", 0.8333, 0.0, 0.1668], ["Si", 0.6667, 0.1667, 0.1668], ["Si", 0.8333, 0.5, 0.1668], ["Si", 0.0, 0.8333, 0.1668], ["Si", 0.0, 0.3333, 0.1668], ["C", 1.0, 0.5, 0.1806], ["C", 0.1667, 0.8333, 0.1806], ["C", 0.0, 0.0, 0.1806], ["C", 0.1667, 0.3333, 0.1806], ["C", 0.3333, 0.6667, 0.1806], ["C", 0.3333, 0.1667, 0.1806], ["C", 0.5, 0.5, 0.1806], ["C", 0.6667, 0.8333, 0.1806], ["C", 0.5, 1.0, 0.1806], ["C", 0.6667, 0.3333, 0.1806], ["C", 0.8333, 0.6667, 0.1806], ["C", 0.8333, 0.1667, 0.1806], ["Si", 1.0, 0.5, 0.2225], ["Si", 0.1667, 0.8333, 0.2225], ["Si", 0.0, 0.0, 0.2225], ["Si", 0.1667, 0.3333, 0.2225], ["Si", 0.3333, 0.6667, 0.2225], ["Si", 0.3333, 0.1667, 0.2225], ["Si", 0.5, 0.5, 0.2225], ["Si", 0.6667, 0.8333, 0.2225], ["Si", 0.5, 1.0, 0.2225], ["Si", 0.6667, 0.3333, 0.2225], ["Si", 0.8333, 0.6667, 0.2225], ["Si", 0.8333, 0.1667, 0.2225], ["C", 0.1667, 0.6667, 0.2364], ["C", 0.3333, 0.0, 0.2364], ["C", 0.1667, 0.1667, 0.2364], ["C", 0.3333, 0.5, 0.2364], ["C", 0.5, 0.8333, 0.2364], ["C", 0.5, 0.3333, 0.2364], ["C", 0.6667, 0.6667, 0.2364], ["C", 0.8333, 0.0, 0.2364], ["C", 0.6667, 0.1667, 0.2364], ["C", 0.8333, 0.5, 0.2364], ["C", 0.0, 0.8333, 0.2364], ["C", 0.0, 0.3333, 0.2364], ["H", 0.1667, 0.6667, 0.26], ["H", 0.3333, 0.0, 0.26], ["H", 0.1667, 0.1667, 0.26], ["H", 0.3333, 0.5, 0.26], ["H", 0.5, 0.8333, 0.26], ["H", 0.5, 0.3333, 0.26], ["H", 0.6667, 0.6667, 0.26], ["H", 0.8333, 0.0, 0.26], ["H", 0.6667, 0.1667, 0.26], ["H", 0.8333, 0.5, 0.26], ["H", 0.0, 0.8333, 0.26], ["H", 0.0, 0.3333, 0.26], ["Ga", 0.0036, 0.6771, 0.9408], ["Sc", 0.0067, 0.8006, 0.6643], ["O", 0.6654, 0.8415, 0.9651], ["Sc", 0.9656, 0.3388, 0.6647], ["O", 0.6463, 0.485, 0.6962], ["O", 0.6681, 0.3391, 0.9637], ["O", 0.5237, 0.0326, 0.7417], ["O", 0.004, 0.359, 0.9088], ["Sc", 0.3188, 0.4878, 0.6701], ["Sc", 0.9923, 0.2989, 0.7272], ["O", 0.4738, 0.1559, 0.6981], ["O", 0.3121, 0.1904, 0.771], ["O", 0.3161, 0.814, 0.6927], ["O", 0.8386, 0.8177, 0.6902], ["O", 0.8529, 0.7146, 0.8082], ["O", 0.6588, 0.9859, 0.6912], ["Ga", 0.4717, 0.5726, 0.8792], ["O", 0.8397, 0.1568, 0.6411], ["O", 0.1454, 0.4738, 0.6936], ["O", 0.7968, 0.0389, 0.912], ["Ga", 0.9059, 0.9002, 0.8242], ["O", 0.7612, 0.4627, 0.8609], ["O", 0.3382, 0.8834, 0.8543], ["Sc", 0.6771, 0.4781, 0.9355], ["Sc", 0.9271, 0.4578, 0.879], ["O", 0.0045, 0.6784, 0.7004], ["O", 0.468, 0.7247, 0.8615], ["O", 0.019, 0.8113, 0.8548], ["O", 0.4169, 0.1659, 0.8358], ["O", 0.5162, 0.8611, 0.9181], ["Sc", 0.8452, 0.7273, 0.8822], ["O", 0.2072, 0.8845, 0.7403], ["Sc", 0.0016, 0.8503, 0.7281], ["O", 0.3205, 0.1775, 0.6425], ["Sc", 0.8214, 0.5009, 0.7231], ["Ga", 0.1659, 0.158, 0.6711], ["O", 0.5056, 0.353, 0.9086], ["O", 0.8156, 0.1612, 0.7548], ["O", 0.1218, 0.3241, 0.7631], ["O", 0.0178, 0.4997, 0.7399], ["O", 0.9817, 0.014, 0.7491], ["Ga", 0.7974, 0.9839, 0.7609], ["O", 0.8682, 0.549, 0.9119], ["O", 0.007, 0.8236, 0.9129], ["O", 0.5026, 0.5281, 0.7532], ["O", 0.1748, 0.3538, 0.9625], ["Sc", 0.4813, 0.8381, 0.6663], ["O", 0.5049, 0.9974, 0.9635], ["Ga", 0.6725, 0.65, 0.6733], ["O", 0.8419, 0.673, 0.7472], ["Sc", 0.1439, 0.5189, 0.7772], ["O", 0.1383, 0.1755, 0.9166], ["O", 0.1597, 0.3281, 0.6425], ["O", 0.8172, 0.6656, 0.642], ["O", 0.1674, 0.8393, 0.964], ["Sc", 0.7078, 0.6856, 0.7756], ["O", 0.9973, 0.0009, 0.9645], ["O", 0.8159, 0.3012, 0.7019], ["Sc", 0.0261, 0.6942, 0.8177], ["Sc", 0.1752, 0.8275, 0.8829], ["Sc", 0.5444, 0.3391, 0.8643], ["O", 0.0171, 0.5247, 0.9637], ["O", 0.5118, 0.0268, 0.7981], ["Sc", 0.6471, 0.1789, 0.7702], ["O", 0.6595, 0.3247, 0.6412], ["O", 0.3421, 0.6539, 0.6416], ["O", 0.6643, 0.8277, 0.6429], ["O", 0.8368, 0.1616, 0.9627], ["O", 0.3014, 0.6889, 0.8019], ["O", 0.3473, 0.5164, 0.9133], ["O", 0.0034, 0.1742, 0.6905], ["O", 0.774, 0.8996, 0.797], ["O", 0.4954, 0.9912, 0.641], ["Ga", 0.3076, 0.9746, 0.7055], ["O", 0.3186, 0.1727, 0.963], ["Ga", 0.1227, 0.1586, 0.7729], ["Sc", 0.334, 0.3273, 0.9332], ["O", 0.3122, 0.6759, 0.7438], ["Ga", 0.9721, 0.1844, 0.9258], ["Ga", 0.306, 0.7039, 0.842], ["O", 0.1464, 0.9898, 0.6919], ["Sc", 0.5095, 0.3149, 0.6667], ["O", 0.9948, 0.4974, 0.6405], ["Ga", 0.2699, 0.0767, 0.8075], ["Sc", 0.1439, 0.0053, 0.9363], ["Sc", 0.3485, 0.869, 0.771], ["Ga", 0.1639, 0.6459, 0.7119], ["O", 0.0876, 0.0702, 0.8112], ["O", 0.182, 0.6962, 0.9184], ["O", 0.6547, 0.81, 0.7472], ["Sc", 0.8295, 0.9923, 0.6707], ["O", 0.467, 0.4546, 0.8515], ["O", 0.652, 0.086, 0.8595], ["O", 0.5081, 0.5044, 0.9623], ["O", 0.2045, 0.8841, 0.7997], ["O", 0.3026, 0.9833, 0.913], ["Sc", 0.519, 0.6834, 0.9378], ["Ga", 0.352, 0.8691, 0.9355], ["Sc", 0.6585, 0.9233, 0.8771], ["O", 0.3289, 0.3177, 0.6932], ["O", 0.8067, 0.8734, 0.86], ["Ga", 0.634, 0.1285, 0.7069], ["O", 0.8371, 0.6567, 0.9634], ["O", 0.1649, 0.8289, 0.6401], ["Sc", 0.462, 0.3423, 0.736], ["O", 0.5041, 0.4987, 0.6437], ["O", 0.343, 0.675, 0.9634], ["O", 0.6446, 0.3463, 0.7498], ["O", 0.4983, 0.6568, 0.6919], ["O", 0.112, 0.6163, 0.8585], ["Ga", 0.4798, 0.6704, 0.7328], ["Sc", 0.1649, 0.5094, 0.9349], ["Ga", 0.4935, 0.0406, 0.838], ["O", 0.0053, 0.0004, 0.6428], ["O", 0.6424, 0.6621, 0.9047], ["O", 0.9944, 0.5133, 0.801], ["Ga", 0.6727, 0.0019, 0.944]]}, "definitions": "The barrier for holes is the channel's valence edge less the insulator's, and that for electrons is the insulator's conduction edge less the channel's. By our own rule, the glass's valence edge passes over one filled level for every 20 anions, which in oxides usually puts it 0.2 to 0.7 eV under the highest, and with nitrogen can put it further. Its conduction edge passes over up to as many empty levels that are spread over fewer than ten atoms.", "run_times": ["r²SCAN and HSE06 on the channel's crystal (8 atoms): 8 s on 16 vCPUs (Intel Xeon).", "melt, quench and vibrations of the glass with PET-MAD, 6 runs (115 atoms): 1,354 to 2,599 s each on 4 vCPUs (AMD EPYC, Intel Xeon).", "r²SCAN relaxation of the glass in the DFT code, 6 runs (115 atoms): 100 to 635 s each on 16 vCPUs (AMD EPYC, Intel Xeon).", "levels of the glass in the DFT code, once with HSE06 and twice with dielectric-dependent PBE0, 6 runs (115 atoms): 388 to 642 s each on 16 vCPUs (AMD EPYC).", "melt and quench of the insulator on the channel with PET-MAD, 10 runs (285 atoms): 927 to 1,971 s each on 16 vCPUs (AMD EPYC, Intel Xeon).", "r²SCAN relaxation of the stack in the DFT code, 10 runs (381 atoms): 204 to 330 s each on 16 vCPUs (AMD EPYC, Intel Xeon)."]}